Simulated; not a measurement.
{"formula": "Pd2Si", "space_group": "P-62m", "property": "sound speeds, the Debye temperature, and rough estimates of the thermal conductivity", "method": {"name": "Christoffel's equation for sound, starting from the crystal as relaxed in vdW-DF2", "program": "VASP 6.6.1", "in_general": "The elastic constants, from strained cells in the ground state's own method, give the speeds and the Debye temperature. Cahill's model gives the conductivity of a glass, and Slack's formula a rough one for the crystal, with no scattering calculated and the anharmonicity guessed from Poisson's ratio. In our test on 51 measured crystals, with r²SCAN's elastic constants, Slack's was typically off by a factor of 2.6, either way. The ground state's own program gives the stresses. Our own scripts fit the elastic constants to them, and apply the published formulas."}, "caution": "Some of these results are doubtful; see the notes after them.", "values": {"longitudinal_sound_speed_of_a_polycrystal_in_km/s": null, "shear_sound_speed_of_a_polycrystal_in_km/s": null, "Debye_mean_of_the_sound_speeds_in_km/s": null, "highest_sound_speed_in_any_direction_in_km/s": null, "lowest_sound_speed_in_any_direction_in_km/s": null, "acoustic_impedance_of_a_polycrystal_in_MRayl": null, "Debye_temperature_from_the_elastic_constants_in_K": null, "least_lattice_thermal_conductivity_at_300_K_by_Cahill's_model_in_W/(m_K)": null, "lattice_thermal_conductivity_at_300_K_by_Slack's_formula_in_W/(m_K)": null}, "structure": {"cell": {"a": 6.671, "c": 3.701}, "sites": [["Pd", "3f", 0.3919, 0, 0], ["Pd", "3g", 0.7329, 0, 0.5], ["Si", "1a", 0, 0, 0], ["Si", "2d", "1/3", "2/3", 0.5]], "relaxed_in": "vdW-DF2", "starting_structure": "a measured one from the Crystallography Open Database"}, "notes_on_the_results": {"notes": ["Sound, from the elastic constants by VASP's vdW-DF2: there are no speeds to give.", "Elastic constants in GPa (atoms relaxed under strains of about 2%, x along a and y in the plane of a and b): C₁₁ = 139, C₁₂ = 140, C₁₃ = 103, C₃₃ = 133, C₄₄ = 59.5.", "No moduli are given, since the strain ε₆ costs too little to tell whether the crystal is mechanically stable.", "A strain moves atoms by up to 0.09 Å, so a constant may depend on the strain's size."]}, "run_times": {"this_calculation": ["The learned potential PET-OMat, finite-difference Hessian to precondition DFT's relaxation, 5 runs (9 atoms): 6 to 12 s each on 4 vCPUs (AMD EPYC), summing to 48 s.", "VASP, vdW-DF2 relaxation in a fixed cell for the elastic constants, 5 runs (9 atoms, 1,296 k-points): from 8.6 min (3 steps) to 67 min (9 steps) on 16 vCPUs (AMD EPYC), summing to 2.1 h.", "VASP, vdW-DF2 single point for the elastic constants (9 atoms, 1,296 k-points): 3.4 min on 16 vCPUs (Intel Xeon).", "Together these used 35 vCPU-hours."]}}